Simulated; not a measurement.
{"material": "GaN with Ca on 12.5% of the cation sites and Hf on 12.5% of the cation sites, stress-free", "series": ["GaN with 6 X on cation sites and 6 Hf on cation sites, in a cell of 48 formula units, stress-free: the element X changes", "GaN with 6 Ca on cation sites and 6 X on cation sites, in a cell of 48 formula units, stress-free: the element X changes", "GaN with n Ca on cation sites and n Hf on cation sites, in a cell of 48 formula units, stress-free: the number n changes"], "method": "Plane-wave PAW DFT in our DFT code, with static nuclei, in a neutral periodic cell of 48 formula units, Ga36Ca6Hf6N48. Structures were searched with the learned potential PET-MAD, which also proposed the steps, and relaxed on r²SCAN+rVV10's forces at the k-point (¼, ¼, ¼). Values in r²SCAN, PBEsol and LDA are each relaxed again in that functional, on its own lattice, and HSE06's are single points on the r²SCAN+rVV10 structures. Energies, gaps and charges are taken on four k-points that include Γ, after a search for lower electronic states, which also tries spin in the main method, and in the others if the gap is narrow. A gap is between the last filled and the first empty level there, a defect's included. The smooth cutoff is centred at 570 eV, or 510 eV in HSE06. The cell's size and c/a are free, and it keeps its hexagonal or cubic shape. The cations are in one fixed quasi-random arrangement. Coordinations are Hoppe's effective ones, with their weighted bond lengths. The layered structure is the wurtzite's own cell, relaxed with each column's mean buckling held at zero, so it needn't be a minimum. Rock salt and zinc blende have a quasi-random arrangement of their own. Two cells' levels are lined up by the mean electrostatic potential at their N atoms. There is no vibrational, surface or interface energy.", "known_errors": ["The checks against measurements give mean differences, for r²SCAN+rVV10 unless another method is named. Our marks were set beforehand. A value's is in brackets, and changes between compositions or stresses have to be within 50% of their size, with 80% going the right way.", "The lattice constant a, against AlScN and GaScN films: 0.8% off on 13 values (mark 1%); the changes are 31% off; 9 of 9 go the right way. This met our marks.", "The ratio c/a, against AlScN, AlBN, GaScN and ZnMgO films: 0.9% off on 20 values (mark 1.5%); the changes are 33% off; 12 of 12 go the right way. This met our marks.", "The HSE06 gap, against AlScN, AlBN, AlYN and ZnMgO films: 12% off on 13 values (mark 10%); the changes are 39% off; 7 of 8 go the right way. This missed our marks.", "The dopant's share past which rock salt is lower than wurtzite, against where it first appears in films: 33% off on 4 values (mark 25%). This missed our marks. It's 49% against 35 to 40% in AlScN, 37% against 58% in ZnMgO, and 19% against 30% in AlCrN.", "Other dopants weren't checked, nor the effects of vacancies or strain.", "VASP's r²SCAN+rVV10 differs by 1% on 7 energies (of 339 meV per formula unit on average).", "In undoped crystals, on 33 energies (of 350 meV per formula unit on average), the differences from the RPA are 3% for r²SCAN+rVV10, 5% for r²SCAN, 9% for PBEsol, 6% for LDA and 4% for HSE06.", "A doped cell's stress-free phases are searched twice, the second time harder. So a lower form may remain.", "Another quasi-random arrangement of the dopants changed 36 energies between phases by 5% on average, and 27 meV per formula unit at most."], "doubts": ["Some of these results are doubtful; see the notes after them."], "energy_over_the_wurtzite_phase_meV_per_formula_unit": {"layered hexagonal (held flat)": {"r²SCAN+rVV10": 278.4, "r²SCAN": 288.4, "PBEsol": 257.6, "LDA": 262.7, "HSE06": 285.8, "methods_agree_on_the_sign": "yes"}, "rock salt": {"r²SCAN+rVV10": 463.8, "LDA": 434.9, "HSE06": 516.1, "methods_agree_on_the_sign": "yes among these, but there is no value in r²SCAN and PBEsol"}, "zinc blende": {"r²SCAN+rVV10": 36.7, "r²SCAN": 36.7, "PBEsol": 32.2, "LDA": 31.8, "HSE06": 41.8, "methods_agree_on_the_sign": "yes"}}, "lowest_of_these": {"r²SCAN+rVV10": "wurtzite", "r²SCAN": "wurtzite", "PBEsol": "wurtzite", "LDA": "wurtzite", "HSE06": "wurtzite"}, "changes": {"from": "GaN, stress-free", "the layered hexagonal (held flat) phase's energy over the wurtzite phase's, in meV per formula unit": {"r²SCAN+rVV10": -211.8, "r²SCAN": -207.0, "PBEsol": -210.5, "LDA": -224.3, "HSE06": -203.9, "methods_agree_on_the_sign": "yes"}, "the rock salt phase's energy over the wurtzite phase's, in meV per formula unit": {"r²SCAN+rVV10": -427.5, "LDA": -445.7, "HSE06": -439.0, "methods_agree_on_the_sign": "yes among these, but there is no value in r²SCAN and PBEsol"}, "the zinc blende phase's energy over the wurtzite phase's, in meV per formula unit": {"r²SCAN+rVV10": 23.0, "r²SCAN": 22.7, "PBEsol": 20.6, "LDA": 21.0, "HSE06": 22.9, "methods_agree_on_the_sign": "yes"}, "the wurtzite phase's gap, in eV": {"r²SCAN+rVV10": -0.8, "r²SCAN": -0.79, "PBEsol": -0.72, "LDA": -0.78, "HSE06": -0.87, "methods_agree_on_the_sign": "yes"}, "the wurtzite phase's last filled and first empty levels, in eV": {"HSE06": [0.35, -0.53]}}, "phases": {"wurtzite": {"search": "PET-MAD relaxed 51 starts, of which 51 kept this phase, and r²SCAN+rVV10 refined 2.", "r²SCAN+rVV10": {"a_A": 3.31, "c_A": 5.247, "c_over_a": 1.585, "mean_u": 0.3843, "least_and_most_buckling_of_a_column_A": [0.3, 0.74], "volume_per_cation_site_A3": 24.89, "by_element": {"Ga": {"coordination": 3.9, "bond_A": 1.957, "bader_charge_e": 1.64}, "Hf": {"coordination": 4.0, "bond_A": 2.05, "bader_charge_e": 2.32}, "Ca": {"coordination": 4.0, "bond_A": 2.273, "bader_charge_e": 1.45}, "N": {"coordination": 3.7, "bond_A": 1.98, "bader_charge_e": -1.7}}}, "r²SCAN": {"a_A": 3.317, "c_A": 5.263}, "PBEsol": {"a_A": 3.312, "c_A": 5.253}, "LDA": {"a_A": 3.281, "c_A": 5.203}, "gap_eV": {"r²SCAN+rVV10": 1.57, "r²SCAN": 1.57, "PBEsol": 1.17, "LDA": 1.35, "HSE06": 2.39}}, "layered hexagonal (held flat)": {"r²SCAN+rVV10": {"a_A": 3.445, "c_A": 4.678, "c_over_a": 1.358, "mean_u": 0.5, "least_and_most_buckling_of_a_column_A": [0.0, 0.0], "volume_per_cation_site_A3": 24.04, "by_element": {"Ga": {"coordination": 3.7, "bond_A": 1.975, "bader_charge_e": 1.66}, "Hf": {"coordination": 4.6, "bond_A": 2.1, "bader_charge_e": 2.37}, "Ca": {"coordination": 4.7, "bond_A": 2.281, "bader_charge_e": 1.43}, "N": {"coordination": 3.7, "bond_A": 2.01, "bader_charge_e": -1.72}}}, "r²SCAN": {"a_A": 3.447, "c_A": 4.714}, "PBEsol": {"a_A": 3.45, "c_A": 4.675}, "LDA": {"a_A": 3.42, "c_A": 4.626}, "gap_eV": {"r²SCAN+rVV10": 1.49, "r²SCAN": 1.48, "PBEsol": 1.06, "LDA": 1.24, "HSE06": 2.28}, "last_filled_and_first_empty_levels'_shifts_from_the_wurtzite_phase_eV": {"HSE06": [0.12, 0.01]}}, "rock salt": {"search": "PET-MAD relaxed 51 starts, of which 51 kept this phase, and r²SCAN+rVV10 refined 2.", "r²SCAN+rVV10": {"a_A": 4.443, "volume_per_cation_site_A3": 21.93, "by_element": {"Ga": {"coordination": 4.3, "bond_A": 2.027, "bader_charge_e": 1.64}, "Hf": {"coordination": 5.5, "bond_A": 2.183, "bader_charge_e": 2.42}, "Ca": {"coordination": 5.7, "bond_A": 2.413, "bader_charge_e": 1.46}, "N": {"coordination": 4.1, "bond_A": 2.061, "bader_charge_e": -1.72}}}, "LDA": {"a_A": 4.405}, "gap_eV": {"r²SCAN+rVV10": 2.14, "LDA": 1.9, "HSE06": 2.89}, "last_filled_and_first_empty_levels'_shifts_from_the_wurtzite_phase_eV": {"HSE06": [-0.35, 0.16]}}, "zinc blende": {"search": "PET-MAD relaxed 51 starts, of which 51 kept this phase, and r²SCAN+rVV10 refined 2.", "r²SCAN+rVV10": {"a_A": 4.636, "volume_per_cation_site_A3": 24.9, "by_element": {"Ga": {"coordination": 3.9, "bond_A": 1.962, "bader_charge_e": 1.62}, "Hf": {"coordination": 4.0, "bond_A": 2.039, "bader_charge_e": 2.29}, "Ca": {"coordination": 4.0, "bond_A": 2.264, "bader_charge_e": 1.44}, "N": {"coordination": 3.7, "bond_A": 1.983, "bader_charge_e": -1.68}}}, "r²SCAN": {"a_A": 4.646}, "PBEsol": {"a_A": 4.64}, "LDA": {"a_A": 4.596}, "gap_eV": {"r²SCAN+rVV10": 1.65, "r²SCAN": 1.65, "PBEsol": 1.23, "LDA": 1.41, "HSE06": 2.51}, "last_filled_and_first_empty_levels'_shifts_from_the_wurtzite_phase_eV": {"HSE06": [-0.23, -0.11]}}}, "r²SCAN+rVV10_structure_of_the_wurtzite_phase": {"cell_A": [[9.929, 0.0, 0.0], [0.0, 11.465, 0.0], [0.0, 0.0, 10.494]], "fractional_positions": {"Ga": "0.9965 0.0006 0.9976; 0.1607 0.2531 0.0008; 0.0006 0.1622 0.2512; 0.1594 0.4095 0.2509; 0.9960 0.9995 0.5035; 0.1537 0.2552 0.5026; 0.9950 0.1685 0.7487; 0.1556 0.4164 0.7481; 0.9983 0.4977 0.9956; 0.9975 0.6696 0.2587; 0.1583 0.9246 0.2600; 0.9933 0.5003 0.5072; 0.1525 0.7538 0.5066; 0.9906 0.6647 0.7445; 0.1604 0.9148 0.7460; 0.3287 0.1734 0.2613; 0.5041 0.4096 0.2608; 0.5091 0.2487 0.5019; 0.3268 0.4936 0.0115; 0.5065 0.7439 0.9977; 0.5084 0.9265 0.2602; 0.5147 0.7518 0.5024; 0.5038 0.9053 0.7464; 0.8365 0.2482 0.9945; 0.6709 0.1586 0.2583; 0.6741 0.9961 0.5071; 0.8346 0.2442 0.5050; 0.6728 0.1657 0.7426; 0.8371 0.4146 0.7500; 0.6707 0.5011 0.9962; 0.8345 0.7506 0.9945; 0.8358 0.9241 0.2555; 0.6787 0.5011 0.5078; 0.8372 0.7543 0.5042; 0.6801 0.6691 0.7473; 0.8420 0.9155 0.7488", "Hf": "0.1494 0.7497 0.9985; 0.5035 0.2603 0.0073; 0.3307 0.6709 0.2363; 0.3258 0.4955 0.4862; 0.8383 0.4112 0.2469; 0.6732 0.6713 0.2467", "Ca": "0.3329 0.0002 0.0002; 0.3351 0.9997 0.4857; 0.3263 0.1624 0.7365; 0.5033 0.4186 0.7428; 0.3356 0.6757 0.7539; 0.6703 0.9978 0.9831", "N": "0.9989 0.0027 0.1876; 0.1596 0.2498 0.1905; 0.9971 0.1640 0.4375; 0.1445 0.4172 0.4337; 0.9996 0.0060 0.6892; 0.1363 0.2626 0.6834; 0.9989 0.1667 0.9396; 0.1626 0.4194 0.9426; 0.0055 0.5061 0.1869; 0.1533 0.7574 0.1957; 0.9941 0.6617 0.4420; 0.1383 0.9058 0.4376; 0.9952 0.5015 0.6925; 0.1397 0.7544 0.6889; 0.9864 0.6555 0.9352; 0.1458 0.9112 0.9345; 0.3327 0.0035 0.2281; 0.5058 0.2478 0.2063; 0.3290 0.2036 0.4422; 0.5168 0.4203 0.4459; 0.3329 0.9689 0.7007; 0.5211 0.2381 0.6776; 0.3306 0.1941 0.9534; 0.4982 0.4325 0.9640; 0.3323 0.4889 0.2099; 0.5044 0.7590 0.1911; 0.3311 0.6754 0.4366; 0.5301 0.9041 0.4382; 0.3059 0.4930 0.6703; 0.5294 0.7474 0.6799; 0.3294 0.6612 0.9897; 0.4982 0.8877 0.9268; 0.6710 0.0007 0.2018; 0.8341 0.2416 0.1871; 0.6730 0.1630 0.4422; 0.8351 0.4118 0.4410; 0.6753 0.9973 0.6966; 0.8348 0.2515 0.6898; 0.6715 0.1904 0.9280; 0.8350 0.4152 0.9455; 0.6653 0.4973 0.1912; 0.8434 0.7565 0.1878; 0.6782 0.6623 0.4384; 0.8360 0.9159 0.4426; 0.6953 0.5115 0.6877; 0.8368 0.7537 0.6884; 0.6726 0.6625 0.9452; 0.8562 0.9030 0.9316"}}, "notes_on_the_results": {"doubts": ["In r²SCAN, the rock salt phase distorted past our own limit of 0.40 Å rms. It ended 0.43 Å rms from that lattice's sites.", "In PBEsol, the rock salt phase distorted past our own limit of 0.40 Å rms. It ended 0.40 Å rms from that lattice's sites."]}, "run_times": ["one phase's search with PET-MAD, and its r²SCAN+rVV10 relaxations in our DFT code, 6 runs (96 atoms): 117 to 562 s each on 8 vCPUs (AMD EPYC, Intel Xeon).", "one route's r²SCAN+rVV10 relaxations and elastic bands in our DFT code, with starts and steps from PET-MAD (96 atoms): 1,719 s on 8 vCPUs (Intel Xeon).", "r²SCAN+rVV10 single points in our DFT code, with a search for lower electronic states and Bader charges (96 atoms): 711 s on 16 vCPUs (Intel Xeon).", "the phases, bands and saddle relaxed again in r²SCAN, in our DFT code, with steps from PET-MAD (96 atoms): 1,206 s on 8 vCPUs (Intel Xeon).", "r²SCAN single points in our DFT code, with a search for lower electronic states (96 atoms): 188 s on 16 vCPUs (AMD EPYC).", "the phases, bands and saddle relaxed again in PBEsol, in our DFT code, with steps from PET-MAD (96 atoms): 527 s on 8 vCPUs (AMD EPYC).", "PBEsol single points in our DFT code, with a search for lower electronic states (96 atoms): 84 s on 16 vCPUs (Intel Xeon).", "the phases, bands and saddle relaxed again in LDA, in our DFT code, with steps from PET-MAD (96 atoms): 744 s on 8 vCPUs (AMD EPYC).", "LDA single points in our DFT code, with a search for lower electronic states (96 atoms): 81 s on 16 vCPUs (Intel Xeon).", "HSE06 single points in our DFT code, with a search for lower electronic states (96 atoms): 4,937 s on 16 vCPUs (Intel Xeon)."]}